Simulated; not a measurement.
{"formula": "ZnGaAl2", "space_group": "P6_3/mmc", "property": "relaxed structure and formation energy", "method": {"name": "r²SCAN", "program": "dft", "known_error": "On alloys and other crystals with few anions or none in our tests, it missed measured formation enthalpies by 0.05 eV per atom and volumes by 1.5% on average. Its competing phases and elements may have used any of our builds. Put on one zero, their energies agreed within 0.13 meV per atom in nine of ten, but about one magnetic run in fifty ended in another state."}, "notes": ["A learned potential took the relaxation's first steps, and DFT finished it. No distortion of lower symmetry was looked for, except any that an order of spins or orbitals brings, so the crystal may be unstable against one.", "The hull is built from a list of measured and predicted phases of these elements, in the same method. Most of those were relaxed by a learned potential and then loosely by DFT, which in a few left the potential's cell as it was.", "The states at the Fermi level are averaged over about 0.1 eV.", "The formation energy is relative to hcp Zn, α-Ga and fcc Al.", "Our list of phases has no other structure of this formula, so none was compared."], "values": {"formation_energy_eV_per_atom": 0.062, "energy_above_hull_meV_per_atom": 62, "cohesive_energy_eV_per_atom": 2.81, "band_gap_eV": 0.0, "states_at_fermi_level_per_eV_per_atom": 0.32, "unenhanced_sommerfeld_coefficient_mJ_per_K2_per_mol_of_atoms": 0.76, "density_g_per_cm3": 4.96, "volume_Å3_per_atom": 15.82, "magnetic_order": "none", "dimensions_of_bonding": 3, "is_polar": false, "nearest_neighbours_Å": {"Zn–Al": 2.74, "Ga–Al": 2.81}, "neighbours": {"Zn": "6 Al at 2.74 Å and 6 Zn at 2.86 Å [anticuboctahedron]", "Ga": "6 Al at 2.81 Å and 6 Ga at 2.86 Å [cuboctahedron]", "Al": "3 Zn at 2.74 Å, 3 Ga at 2.81 Å and 6 Al at 2.86 Å [cuboctahedron]"}, "lowest_mixture_of_other_formulas": [{"formula": "Al", "share_of_atoms": 0.5}, {"formula": "Ga", "share_of_atoms": 0.25}, {"formula": "Zn", "share_of_atoms": 0.25}], "energy_above_that_mixture_meV_per_atom": 62}, "structure": {"cell": {"a": 2.861, "c": 17.856}, "sites": [["Zn", "2c", "1/3", "2/3", 0.25], ["Ga", "2a", 0, 0, 0], ["Al", "4f", "1/3", "2/3", 0.6273]], "relaxed_in": "r²SCAN", "before_relaxation": {"source": "a calculated one from the Alexandria database", "space_group": "P6_3/mmc", "cell": {"a": 2.933, "c": 17.863}, "sites": [["Zn", "2c", "1/3", "2/3", 0.25], ["Ga", "2a", 0, 0, 0], ["Al", "4f", "1/3", "2/3", 0.6296]]}}, "notes_on_the_results": {"notes": ["No moments survive from a start with parallel spins."]}, "run_times": {"relaxation_and_ground_state": ["The learned potential PET-MAD, first guess at the structure, which DFT may not use (8 atoms): 12 s on 4 vCPUs (AMD EPYC).", "r²SCAN single point, 4 runs (8 atoms): from 9 s (288 k-points, light settings) to 14 s (867 k-points) on 4 vCPUs (Intel Xeon), summing to 47 s.", "r²SCAN relaxation (8 atoms, 507 k-points, 12 steps): 35 s on 4 vCPUs (Intel Xeon).", "r²SCAN relaxation (8 atoms, 867 k-points, 7 steps): 22 s on 16 vCPUs (Intel Xeon).", "r²SCAN single point with band energies (8 atoms, 588 k-points, bands at 183 k-points): 18 s on 4 vCPUs (Intel Xeon).", "Together these used 13 vCPU-minutes."]}}